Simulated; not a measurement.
{"series": "Guests on Sb's site in Sb2Te3 (R-3m)", "what_changes": "the guest", "about": "These values are gathered from the members' own records, and the series may have further members that aren't given here. A pair of members is compared in the methods that have both. The methods disagree on it if two put it in opposite orders, each by more than any stated margin, and it's otherwise too close to tell if one is within that margin. Signs are counted likewise. A percentage is null where the mean size is within the margin. Agreement between methods doesn't show that they're right.", "quantities": [{"quantity": "the donor level, at which it stops being positive, in eV below the conduction-band bottom", "methods_and_checks": ["Each member is one guest atom in a supercell at one k-point, corrected for the cell's size, and usually by a larger cell in r²SCAN, which in narrow gaps has four. With VASP its structures were searched for in PBEsol and relaxed in r²SCAN, with rVV10 where that is named. The hybrids HSE06 and DD-RSH-CAM, in our DFT code, start mainly from those and from each other's, and r²SCAN's levels are set against HSE06's band edges, so the three aren't independent. Spin–orbit coupling is left out. Where an element has several sites, members may be on different ones. A value that isn't settled is left out, and the members' own records have further doubts. On 104 measured levels r²SCAN was 14% of the gap off on average, which passed our mark. It missed on 3d metals on a site and in Ge. On 105 measured levels HSE06 was 13% of the gap off on average, which passed our mark. It missed on 3d metals on a site, on interstitials and in Ge. On 98 measured levels DD-RSH-CAM was 16% of the gap off on average, which passed our mark. It missed on 3d metals on a site, on interstitials, in Ge, on single acceptors, on interstitial hydrogen and on 3d metals. The tests of the method as it's run here weren't blind: the calculation, and our rules for which values count, were refined after results on those cases had been seen, though nothing was fitted to them. In earlier blind tests against measurement, all three passed our mark on hydrogen and missed it on single donors, and r²SCAN passed it on 3d metals and missed it on single acceptors. A level in the gap is never negative, so the tally of signs says nothing here."], "members": [{"member": "Li", "note": "None is counted, though there may be one, in each method."}, {"member": "Be", "note": "None was found in each method."}, {"member": "B", "note": "None is counted, though there may be one, in each method."}, {"member": "C", "r²SCAN+rVV10": 0.33, "HSE06": 0.31, "DD-RSH-CAM": 0.27}, {"member": "Na", "note": "None is counted, though there may be one, in each method."}, {"member": "Mg", "note": "None was found in each method."}, {"member": "Al", "note": "None is counted, though there may be one, in each method."}, {"member": "Si", "note": "None was found in each method."}, {"member": "P", "note": "None was found in each method."}, {"member": "K", "note": "None is counted, though there may be one, in each method."}, {"member": "Ca", "note": "None was found in each method."}, {"member": "Sc", "note": "None was found in each method."}, {"member": "Ti", "note": "None is counted, though there may be one, in HSE06 and DD-RSH-CAM.", "r²SCAN+rVV10": 0.21}, {"member": "V", "note": "None is counted, though there may be one, in each method."}, {"member": "Cr", "note": "None was found in HSE06. None is counted, though there may be one, in r²SCAN+rVV10 and DD-RSH-CAM."}, {"member": "Mn", "note": "None is counted, though there may be one, in each method."}, {"member": "Fe", "note": "None was found in r²SCAN+rVV10. None is counted, though there may be one, in HSE06 and DD-RSH-CAM."}, {"member": "Co", "note": "None is counted, though there may be one, in each method."}, {"member": "Ni", "note": "None is counted, though there may be one, in each method."}, {"member": "Cu", "note": "None is counted, though there may be one, in each method."}, {"member": "Zn", "note": "None was found in each method."}, {"member": "Ga", "note": "None is counted, though there may be one, in each method."}, {"member": "Ge", "note": "None was found in each method."}, {"member": "As", "note": "None was found in each method."}, {"member": "Sr", "note": "None was found in each method."}, {"member": "Y", "note": "None was found in each method."}, {"member": "Zr", "note": "A hydrogen-like model gives it in each method.", "r²SCAN+rVV10": 0.0, "HSE06": 0.0, "DD-RSH-CAM": 0.0}, {"member": "Nb", "r²SCAN+rVV10": 0.27, "HSE06": 0.37, "DD-RSH-CAM": 0.28}, {"member": "Mo", "note": "None was found in HSE06 and DD-RSH-CAM. None is counted, though there may be one, in r²SCAN+rVV10."}, {"member": "Ru", "note": "None was found in each method."}, {"member": "Rh", "note": "None was found in each method."}, {"member": "Pd", "note": "None is counted, though there may be one, in each method."}, {"member": "Ag", "note": "None is counted, though there may be one, in each method."}, {"member": "Cd", "note": "None was found in each method."}, {"member": "In", "note": "None is counted, though there may be one, in r²SCAN+rVV10 and DD-RSH-CAM. It isn't settled in HSE06."}, {"member": "Sn", "note": "None was found in each method."}, {"member": "Ba", "note": "None was found in each method."}, {"member": "La", "note": "None was found in each method."}, {"member": "Ce", "note": "None was found in HSE06 and DD-RSH-CAM. None is counted, though there may be one, in r²SCAN+rVV10."}, {"member": "Er", "note": "None was found in each method. Its 4f electrons are held in the core."}, {"member": "Hf", "note": "A hydrogen-like model gives it in each method.", "r²SCAN+rVV10": 0.0, "HSE06": 0.0, "DD-RSH-CAM": 0.0}, {"member": "Ta", "note": "A spread carrier makes it less sure in HSE06. It isn't settled in DD-RSH-CAM.", "r²SCAN+rVV10": 0.01, "HSE06": 0.05}, {"member": "W", "note": "None was found in HSE06 and DD-RSH-CAM. None is counted, though there may be one, in r²SCAN+rVV10."}, {"member": "Re", "r²SCAN+rVV10": 0.16, "HSE06": 0.2, "DD-RSH-CAM": 0.09}, {"member": "Ir", "note": "None was found in each method."}, {"member": "Pt", "note": "It is (+1/−1) in r²SCAN+rVV10 and HSE06. None is counted, though there may be one, in DD-RSH-CAM.", "r²SCAN+rVV10": 0.26, "HSE06": 0.37}, {"member": "Au", "note": "None is counted, though there may be one, in r²SCAN+rVV10. It isn't settled in HSE06 and DD-RSH-CAM."}, {"member": "Pb", "note": "None was found in each method."}, {"member": "Bi", "note": "None was found in each method."}], "agreement": {"margin": 0.05, "all methods": {"on_each_member's_sign": {"agree": 4, "disagree": 0, "too_close_to_tell": 3}, "on_each_pair's_order": {"agree": 15, "disagree": 2, "too_close_to_tell": 4}}, "HSE06 against r²SCAN+rVV10": {"on_each_member's_sign": {"agree": 4, "disagree": 0, "too_close_to_tell": 3}, "on_each_pair's_order": {"agree": 15, "disagree": 2, "too_close_to_tell": 4}, "mean_difference": 0.0386, "mean_absolute_difference_as_percent_of_the_mean_size": 30.1, "mean_absolute_difference_in_changes_between_members_as_percent_of_their_mean_size": 35.4}, "DD-RSH-CAM against r²SCAN+rVV10": {"on_each_member's_sign": {"agree": 3, "disagree": 0, "too_close_to_tell": 2}, "on_each_pair's_order": {"agree": 8, "disagree": 0, "too_close_to_tell": 2}, "mean_difference": -0.024, "mean_absolute_difference_as_percent_of_the_mean_size": 18.4, "mean_absolute_difference_in_changes_between_members_as_percent_of_their_mean_size": 23.7}}}, {"quantity": "the acceptor level, at which it turns negative, in eV above the valence-band top", "methods_and_checks": ["Each member is one guest atom in a supercell at one k-point, corrected for the cell's size, and usually by a larger cell in r²SCAN, which in narrow gaps has four. With VASP its structures were searched for in PBEsol and relaxed in r²SCAN, with rVV10 where that is named. The hybrids HSE06 and DD-RSH-CAM, in our DFT code, start mainly from those and from each other's, and r²SCAN's levels are set against HSE06's band edges, so the three aren't independent. Spin–orbit coupling is left out. Where an element has several sites, members may be on different ones. A value that isn't settled is left out, and the members' own records have further doubts. On 104 measured levels r²SCAN was 14% of the gap off on average, which passed our mark. It missed on 3d metals on a site and in Ge. On 105 measured levels HSE06 was 13% of the gap off on average, which passed our mark. It missed on 3d metals on a site, on interstitials and in Ge. On 98 measured levels DD-RSH-CAM was 16% of the gap off on average, which passed our mark. It missed on 3d metals on a site, on interstitials, in Ge, on single acceptors, on interstitial hydrogen and on 3d metals. The tests of the method as it's run here weren't blind: the calculation, and our rules for which values count, were refined after results on those cases had been seen, though nothing was fitted to them. In earlier blind tests against measurement, all three passed our mark on hydrogen and missed it on single donors, and r²SCAN passed it on 3d metals and missed it on single acceptors. A level in the gap is never negative, so the tally of signs says nothing here."], "members": [{"member": "Li", "note": "A hydrogen-like model gives it in each method.", "r²SCAN+rVV10": 0.0, "HSE06": 0.0, "DD-RSH-CAM": 0.0}, {"member": "Be", "note": "A hydrogen-like model gives it in each method.", "r²SCAN+rVV10": 0.0, "HSE06": 0.0, "DD-RSH-CAM": 0.0}, {"member": "B", "note": "None is counted, though there may be one, in each method."}, {"member": "C", "r²SCAN+rVV10": 0.23, "HSE06": 0.3, "DD-RSH-CAM": 0.13}, {"member": "Na", "note": "A hydrogen-like model gives it in each method.", "r²SCAN+rVV10": 0.0, "HSE06": 0.0, "DD-RSH-CAM": 0.0}, {"member": "Mg", "note": "A hydrogen-like model gives it in each method.", "r²SCAN+rVV10": 0.0, "HSE06": 0.0, "DD-RSH-CAM": 0.0}, {"member": "Al", "note": "None is counted, though there may be one, in each method."}, {"member": "Si", "note": "A hydrogen-like model gives it in each method.", "r²SCAN+rVV10": 0.0, "HSE06": 0.0, "DD-RSH-CAM": 0.0}, {"member": "P", "note": "None was found in each method."}, {"member": "K", "note": "A hydrogen-like model gives it in each method.", "r²SCAN+rVV10": 0.0, "HSE06": 0.0, "DD-RSH-CAM": 0.0}, {"member": "Ca", "note": "A hydrogen-like model gives it in each method.", "r²SCAN+rVV10": 0.0, "HSE06": 0.0, "DD-RSH-CAM": 0.0}, {"member": "Sc", "note": "None was found in each method."}, {"member": "Ti", "note": "None is counted, though there may be one, in each method."}, {"member": "Cr", "note": "None is counted, though there may be one, in r²SCAN+rVV10. It isn't settled in DD-RSH-CAM.", "HSE06": 0.17}, {"member": "Fe", "note": "It isn't settled in HSE06 and DD-RSH-CAM.", "r²SCAN+rVV10": 0.0}, {"member": "Cu", "note": "A hydrogen-like model gives it in each method.", "r²SCAN+rVV10": 0.0, "HSE06": 0.0, "DD-RSH-CAM": 0.0}, {"member": "Zn", "note": "A hydrogen-like model gives it in each method.", "r²SCAN+rVV10": 0.0, "HSE06": 0.0, "DD-RSH-CAM": 0.0}, {"member": "Ga", "r²SCAN+rVV10": 0.14, "HSE06": 0.16, "DD-RSH-CAM": 0.07}, {"member": "Ge", "note": "A hydrogen-like model gives it in each method.", "r²SCAN+rVV10": 0.0, "HSE06": 0.0, "DD-RSH-CAM": 0.0}, {"member": "As", "note": "None was found in each method."}, {"member": "Sr", "note": "A hydrogen-like model gives it in each method.", "r²SCAN+rVV10": 0.0, "HSE06": 0.0, "DD-RSH-CAM": 0.0}, {"member": "Y", "note": "None was found in each method."}, {"member": "Zr", "note": "None is counted, though there may be one, in each method."}, {"member": "Nb", "note": "None was found in HSE06 and DD-RSH-CAM. None is counted, though there may be one, in r²SCAN+rVV10."}, {"member": "Mo", "note": "None was found in HSE06 and DD-RSH-CAM. None is counted, though there may be one, in r²SCAN+rVV10."}, {"member": "Ru", "note": "A hydrogen-like model gives it in each method.", "r²SCAN+rVV10": 0.0, "HSE06": 0.0, "DD-RSH-CAM": 0.0}, {"member": "Rh", "note": "None was found in each method."}, {"member": "Ag", "note": "A hydrogen-like model gives it in each method.", "r²SCAN+rVV10": 0.0, "HSE06": 0.0, "DD-RSH-CAM": 0.0}, {"member": "Cd", "note": "A hydrogen-like model gives it in each method.", "r²SCAN+rVV10": 0.0, "HSE06": 0.0, "DD-RSH-CAM": 0.0}, {"member": "In", "note": "None is counted, though there may be one, in r²SCAN+rVV10 and DD-RSH-CAM. It isn't settled in HSE06."}, {"member": "Sn", "note": "A hydrogen-like model gives it in each method.", "r²SCAN+rVV10": 0.0, "HSE06": 0.0, "DD-RSH-CAM": 0.0}, {"member": "Ba", "note": "A hydrogen-like model gives it in each method.", "r²SCAN+rVV10": 0.0, "HSE06": 0.0, "DD-RSH-CAM": 0.0}, {"member": "La", "note": "None was found in each method."}, {"member": "Ce", "note": "None was found in HSE06 and DD-RSH-CAM. None is counted, though there may be one, in r²SCAN+rVV10."}, {"member": "Er", "note": "None was found in each method. Its 4f electrons are held in the core."}, {"member": "Hf", "note": "None is counted, though there may be one, in each method."}, {"member": "Ta", "note": "None is counted, though there may be one, in each method."}, {"member": "W", "note": "None was found in HSE06 and DD-RSH-CAM. None is counted, though there may be one, in r²SCAN+rVV10."}, {"member": "Re", "note": "None was found in DD-RSH-CAM.", "r²SCAN+rVV10": 0.39, "HSE06": 0.45}, {"member": "Ir", "note": "None was found in each method."}, {"member": "Pt", "note": "It is (+1/−1) in r²SCAN+rVV10 and HSE06. It isn't settled in DD-RSH-CAM.", "r²SCAN+rVV10": 0.18, "HSE06": 0.11}, {"member": "Au", "note": "None is counted, though there may be one, in r²SCAN+rVV10. It isn't settled in HSE06 and DD-RSH-CAM."}, {"member": "Pb", "note": "A hydrogen-like model gives it in each method.", "r²SCAN+rVV10": 0.0, "HSE06": 0.0, "DD-RSH-CAM": 0.0}, {"member": "Bi", "note": "None was found in each method."}], "agreement": {"margin": 0.05, "all methods": {"on_each_member's_sign": {"agree": 4, "disagree": 0, "too_close_to_tell": 17}, "on_each_pair's_order": {"agree": 72, "disagree": 0, "too_close_to_tell": 138}}, "HSE06 against r²SCAN+rVV10": {"on_each_member's_sign": {"agree": 4, "disagree": 0, "too_close_to_tell": 17}, "on_each_pair's_order": {"agree": 72, "disagree": 0, "too_close_to_tell": 138}, "mean_difference": 0.00381, "mean_absolute_difference_as_percent_of_the_mean_size": null, "mean_absolute_difference_in_changes_between_members_as_percent_of_their_mean_size": 25.0}, "DD-RSH-CAM against r²SCAN+rVV10": {"on_each_member's_sign": {"agree": 2, "disagree": 0, "too_close_to_tell": 17}, "on_each_pair's_order": {"agree": 35, "disagree": 0, "too_close_to_tell": 136}, "mean_difference": -0.00895, "mean_absolute_difference_as_percent_of_the_mean_size": null, "mean_absolute_difference_in_changes_between_members_as_percent_of_their_mean_size": null}}}, {"quantity": "formation energy from the elements at 0 K, with the Fermi level in mid-gap, in eV", "methods_and_checks": ["The guest comes from its element at 0 K, and any atom that it replaces returns to its own, so no compound limits their chemical potentials. The Fermi level is in the middle of HSE06's gap, and each method has its own lowest charge there. The elements have r²SCAN's structures and magnetic orders in each method, but for weak moments and moves worth under 0.05 eV, and any change that r²SCAN found in a larger supercell is added in each. Unless it's noted otherwise, the r²SCAN and rev-vdW-DF2 values are VASP's, shifted by our DFT code's difference from it on single points in r²SCAN. The HSE06 value comes from the same code and supercells as its levels, with no dispersion forces. The rev-vdW-DF2 value comes from single points in VASP on r²SCAN's structures and spins, at each charge within 0.5 eV of the lowest in r²SCAN. HSE06's and rev-vdW-DF2's formation energies haven't been checked against measurements."], "members": [{"member": "Li", "r²SCAN+rVV10": -1.74, "HSE06": -1.81, "rev-vdW-DF2": -1.51}, {"member": "Be", "r²SCAN+rVV10": -0.05, "HSE06": -0.16, "rev-vdW-DF2": 0.13}, {"member": "B", "r²SCAN+rVV10": 1.88, "HSE06": 1.82, "rev-vdW-DF2": 1.97}, {"member": "C", "note": "The charge in mid-gap is 0 in r²SCAN+rVV10, 0 in HSE06, −1 in rev-vdW-DF2.", "r²SCAN+rVV10": 4.26, "HSE06": 4.33, "rev-vdW-DF2": 4.09}, {"member": "Na", "r²SCAN+rVV10": -1.72, "HSE06": -1.7, "rev-vdW-DF2": -1.36}, {"member": "Mg", "r²SCAN+rVV10": -1.84, "HSE06": -1.91, "rev-vdW-DF2": -1.61}, {"member": "Al", "r²SCAN+rVV10": -0.64, "HSE06": -0.78, "rev-vdW-DF2": -0.57}, {"member": "Si", "r²SCAN+rVV10": 0.61, "HSE06": 0.56, "rev-vdW-DF2": 0.46}, {"member": "P", "r²SCAN+rVV10": 0.94, "HSE06": 0.88, "rev-vdW-DF2": 0.78}, {"member": "K", "r²SCAN+rVV10": -1.58, "HSE06": -1.48, "rev-vdW-DF2": -1.28}, {"member": "Ca", "r²SCAN+rVV10": -3.35, "HSE06": -3.29, "rev-vdW-DF2": -2.94}, {"member": "Sc", "note": "HSE06's value rests on elemental Sc, and a hybrid is poorly suited to a metal with partly filled d bands.", "r²SCAN+rVV10": -3.16, "HSE06": -3.31, "rev-vdW-DF2": -2.69}, {"member": "Ti", "note": "The charge in mid-gap is +1 in r²SCAN+rVV10, 0 in HSE06, +1 in rev-vdW-DF2. HSE06's value rests on elemental Ti, and a hybrid is poorly suited to a metal with partly filled d bands.", "r²SCAN+rVV10": -1.51, "HSE06": -1.89, "rev-vdW-DF2": -1.16}, {"member": "V", "r²SCAN+rVV10": -1.02, "rev-vdW-DF2": -0.17}, {"member": "Cr", "note": "The charge in mid-gap is 0 in r²SCAN+rVV10, −1 in HSE06, 0 in rev-vdW-DF2. HSE06's value rests on elemental Cr, and a hybrid is poorly suited to a magnetic metal.", "r²SCAN+rVV10": -0.53, "HSE06": -0.89, "rev-vdW-DF2": 0.06}, {"member": "Mn", "r²SCAN+rVV10": -1.04, "rev-vdW-DF2": -0.16}, {"member": "Fe", "r²SCAN+rVV10": 0.45, "rev-vdW-DF2": 0.83}, {"member": "Co", "note": "The charge in mid-gap is −2 in r²SCAN+rVV10, 0 in rev-vdW-DF2.", "r²SCAN+rVV10": 0.53, "rev-vdW-DF2": 0.86}, {"member": "Ni", "r²SCAN+rVV10": 0.31, "rev-vdW-DF2": 0.65}, {"member": "Cu", "r²SCAN+rVV10": 0.08, "HSE06": -0.34, "rev-vdW-DF2": 0.21}, {"member": "Zn", "r²SCAN+rVV10": -0.45, "HSE06": -0.68, "rev-vdW-DF2": -0.34}, {"member": "Ga", "r²SCAN+rVV10": -0.11, "HSE06": -0.23, "rev-vdW-DF2": -0.19}, {"member": "Ge", "r²SCAN+rVV10": 0.01, "HSE06": -0.06, "rev-vdW-DF2": -0.18}, {"member": "As", "r²SCAN+rVV10": 0.45, "HSE06": 0.47, "rev-vdW-DF2": 0.33}, {"member": "Sr", "r²SCAN+rVV10": -3.3, "HSE06": -3.25, "rev-vdW-DF2": -2.88}, {"member": "Y", "note": "HSE06's value rests on elemental Y, and a hybrid is poorly suited to a metal with partly filled d bands.", "r²SCAN+rVV10": -3.62, "HSE06": -3.73, "rev-vdW-DF2": -3.1}, {"member": "Zr", "note": "HSE06's value rests on elemental Zr, and a hybrid is poorly suited to a metal with partly filled d bands.", "r²SCAN+rVV10": -2.23, "HSE06": -2.34, "rev-vdW-DF2": -1.76}, {"member": "Nb", "note": "The charge in mid-gap is 0 in r²SCAN+rVV10, 0 in HSE06, +2 in rev-vdW-DF2. HSE06's value rests on elemental Nb, and a hybrid is poorly suited to a metal with partly filled d bands.", "r²SCAN+rVV10": -0.23, "HSE06": -0.47, "rev-vdW-DF2": 0.25}, {"member": "Mo", "note": "HSE06's value rests on elemental Mo, and a hybrid is poorly suited to a metal with partly filled d bands.", "r²SCAN+rVV10": 0.37, "HSE06": 0.05, "rev-vdW-DF2": 1.0}, {"member": "Ru", "note": "HSE06's value rests on elemental Ru, and a hybrid is poorly suited to a metal with partly filled d bands.", "r²SCAN+rVV10": 0.36, "HSE06": -0.25, "rev-vdW-DF2": 0.57}, {"member": "Rh", "note": "HSE06's value rests on elemental Rh, and a hybrid is poorly suited to a metal with partly filled d bands.", "r²SCAN+rVV10": -0.22, "HSE06": -0.81, "rev-vdW-DF2": -0.05}, {"member": "Pd", "r²SCAN+rVV10": 0.13, "rev-vdW-DF2": 0.15}, {"member": "Ag", "r²SCAN+rVV10": -0.08, "HSE06": -0.34, "rev-vdW-DF2": 0.05}, {"member": "Cd", "r²SCAN+rVV10": -0.76, "HSE06": -0.82, "rev-vdW-DF2": -0.51}, {"member": "In", "r²SCAN+rVV10": -0.61, "rev-vdW-DF2": -0.33}, {"member": "Sn", "r²SCAN+rVV10": -0.44, "HSE06": -0.45, "rev-vdW-DF2": -0.48}, {"member": "Ba", "r²SCAN+rVV10": -3.12, "HSE06": -3.07, "rev-vdW-DF2": -2.69}, {"member": "La", "note": "HSE06's value rests on elemental La, and a hybrid is poorly suited to a metal with partly filled d bands.", "r²SCAN+rVV10": -3.64, "HSE06": -3.73, "rev-vdW-DF2": -3.06}, {"member": "Ce", "note": "HSE06's value rests on elemental Ce, and a hybrid is poorly suited to a metal with partly filled d bands.", "r²SCAN+rVV10": -3.45, "HSE06": -4.4, "rev-vdW-DF2": -2.55}, {"member": "Er", "note": "The 4f electrons of Er are held in the core, in the metal too, which may move all these values alike by some tenths of an eV. Its 4f electrons are held in the core.", "r²SCAN+rVV10": -3.49, "HSE06": -3.6, "rev-vdW-DF2": -2.91}, {"member": "Hf", "note": "HSE06's value rests on elemental Hf, and a hybrid is poorly suited to a metal with partly filled d bands.", "r²SCAN+rVV10": -1.97, "HSE06": -2.14, "rev-vdW-DF2": -1.52}, {"member": "Ta", "note": "HSE06's value rests on elemental Ta, and a hybrid is poorly suited to a metal with partly filled d bands.", "r²SCAN+rVV10": 0.15, "HSE06": -0.02, "rev-vdW-DF2": 0.47}, {"member": "W", "note": "HSE06's value rests on elemental W, and a hybrid is poorly suited to a metal with partly filled d bands.", "r²SCAN+rVV10": 1.47, "HSE06": 1.2, "rev-vdW-DF2": 1.9}, {"member": "Re", "note": "The charge in mid-gap is +1 in r²SCAN+rVV10, +1 in HSE06, 0 in rev-vdW-DF2. HSE06's value rests on elemental Re, and a hybrid is poorly suited to a metal with partly filled d bands.", "r²SCAN+rVV10": 1.7, "HSE06": 1.4, "rev-vdW-DF2": 2.07}, {"member": "Ir", "note": "HSE06's value rests on elemental Ir, and a hybrid is poorly suited to a metal with partly filled d bands.", "r²SCAN+rVV10": 0.22, "HSE06": -0.28, "rev-vdW-DF2": 0.44}, {"member": "Pt", "note": "HSE06's value rests on elemental Pt, and a hybrid is poorly suited to a metal with partly filled d bands.", "r²SCAN+rVV10": 0.29, "HSE06": -0.23, "rev-vdW-DF2": 0.34}, {"member": "Au", "r²SCAN+rVV10": 0.14, "rev-vdW-DF2": 0.29}, {"member": "Pb", "r²SCAN+rVV10": -0.74, "HSE06": -0.73, "rev-vdW-DF2": -0.55}, {"member": "Bi", "r²SCAN+rVV10": -0.32, "HSE06": -0.31, "rev-vdW-DF2": -0.24}], "agreement": {"margin": 0.1, "all methods": {"on_each_member's_sign": {"agree": 37, "disagree": 6, "too_close_to_tell": 6}, "on_each_pair's_order": {"agree": 1005, "disagree": 63, "too_close_to_tell": 108}}, "rev-vdW-DF2 against r²SCAN+rVV10": {"on_each_member's_sign": {"agree": 42, "disagree": 1, "too_close_to_tell": 6}, "on_each_pair's_order": {"agree": 1047, "disagree": 36, "too_close_to_tell": 93}, "mean_difference": 0.28, "mean_absolute_difference_as_percent_of_the_mean_size": 25.3, "mean_absolute_difference_in_changes_between_members_as_percent_of_their_mean_size": 16.7}, "HSE06 against r²SCAN+rVV10": {"on_each_member's_sign": {"agree": 32, "disagree": 3, "too_close_to_tell": 6}, "on_each_pair's_order": {"agree": 742, "disagree": 15, "too_close_to_tell": 63}, "mean_difference": -0.178, "mean_absolute_difference_as_percent_of_the_mean_size": 14.1, "mean_absolute_difference_in_changes_between_members_as_percent_of_their_mean_size": 12.1}}}, {"quantity": "its charge with the Fermi level in mid-gap", "methods_and_checks": ["Each member is one guest atom in a supercell at one k-point, corrected for the cell's size, and usually by a larger cell in r²SCAN, which in narrow gaps has four. With VASP its structures were searched for in PBEsol and relaxed in r²SCAN, with rVV10 where that is named. The hybrids HSE06 and DD-RSH-CAM, in our DFT code, start mainly from those and from each other's, and r²SCAN's levels are set against HSE06's band edges, so the three aren't independent. Spin–orbit coupling is left out. Where an element has several sites, members may be on different ones. A value that isn't settled is left out, and the members' own records have further doubts. On 104 measured levels r²SCAN was 14% of the gap off on average, which passed our mark. It missed on 3d metals on a site and in Ge. On 105 measured levels HSE06 was 13% of the gap off on average, which passed our mark. It missed on 3d metals on a site, on interstitials and in Ge. On 98 measured levels DD-RSH-CAM was 16% of the gap off on average, which passed our mark. It missed on 3d metals on a site, on interstitials, in Ge, on single acceptors, on interstitial hydrogen and on 3d metals. The tests of the method as it's run here weren't blind: the calculation, and our rules for which values count, were refined after results on those cases had been seen, though nothing was fitted to them. In earlier blind tests against measurement, all three passed our mark on hydrogen and missed it on single donors, and r²SCAN passed it on 3d metals and missed it on single acceptors. In the tallies, a charge of 0 or two equal charges count as too close to tell."], "members": [{"member": "Li", "r²SCAN+rVV10": -2.0, "HSE06": -2.0, "DD-RSH-CAM": -2.0}, {"member": "Be", "r²SCAN+rVV10": -1.0, "HSE06": -1.0, "DD-RSH-CAM": -1.0}, {"member": "B", "r²SCAN+rVV10": 0.0, "HSE06": 0.0, "DD-RSH-CAM": 0.0}, {"member": "C", "r²SCAN+rVV10": 0.0, "HSE06": 0.0, "DD-RSH-CAM": -1.0}, {"member": "Na", "r²SCAN+rVV10": -2.0, "HSE06": -2.0, "DD-RSH-CAM": -2.0}, {"member": "Mg", "r²SCAN+rVV10": -1.0, "HSE06": -1.0, "DD-RSH-CAM": -1.0}, {"member": "Al", "r²SCAN+rVV10": 0.0, "HSE06": 0.0, "DD-RSH-CAM": 0.0}, {"member": "Si", "r²SCAN+rVV10": -1.0, "HSE06": -1.0, "DD-RSH-CAM": -1.0}, {"member": "P", "r²SCAN+rVV10": 0.0, "HSE06": 0.0, "DD-RSH-CAM": 0.0}, {"member": "K", "r²SCAN+rVV10": -2.0, "HSE06": -2.0, "DD-RSH-CAM": -2.0}, {"member": "Ca", "r²SCAN+rVV10": -1.0, "HSE06": -1.0, "DD-RSH-CAM": -1.0}, {"member": "Sc", "r²SCAN+rVV10": 0.0, "HSE06": 0.0, "DD-RSH-CAM": 0.0}, {"member": "Ti", "r²SCAN+rVV10": 1.0, "HSE06": 0.0, "DD-RSH-CAM": 0.0}, {"member": "V", "r²SCAN+rVV10": -1.0}, {"member": "Cr", "r²SCAN+rVV10": 0.0, "HSE06": -1.0}, {"member": "Mn", "r²SCAN+rVV10": -1.0}, {"member": "Fe", "r²SCAN+rVV10": -1.0}, {"member": "Co", "r²SCAN+rVV10": -2.0}, {"member": "Ni", "r²SCAN+rVV10": -1.0}, {"member": "Cu", "r²SCAN+rVV10": -2.0, "HSE06": -2.0, "DD-RSH-CAM": -2.0}, {"member": "Zn", "r²SCAN+rVV10": -1.0, "HSE06": -1.0, "DD-RSH-CAM": -1.0}, {"member": "Ga", "r²SCAN+rVV10": -2.0, "HSE06": -2.0, "DD-RSH-CAM": -2.0}, {"member": "Ge", "r²SCAN+rVV10": -1.0, "HSE06": -1.0, "DD-RSH-CAM": -1.0}, {"member": "As", "r²SCAN+rVV10": 0.0, "HSE06": 0.0, "DD-RSH-CAM": 0.0}, {"member": "Sr", "r²SCAN+rVV10": -1.0, "HSE06": -1.0, "DD-RSH-CAM": -1.0}, {"member": "Y", "r²SCAN+rVV10": 0.0, "HSE06": 0.0, "DD-RSH-CAM": 0.0}, {"member": "Zr", "r²SCAN+rVV10": 1.0, "HSE06": 1.0, "DD-RSH-CAM": 1.0}, {"member": "Nb", "r²SCAN+rVV10": 0.0, "HSE06": 0.0, "DD-RSH-CAM": 0.0}, {"member": "Mo", "r²SCAN+rVV10": 0.0, "HSE06": 0.0, "DD-RSH-CAM": 0.0}, {"member": "Ru", "r²SCAN+rVV10": -1.0, "HSE06": -1.0, "DD-RSH-CAM": -1.0}, {"member": "Rh", "r²SCAN+rVV10": 0.0, "HSE06": 0.0, "DD-RSH-CAM": 0.0}, {"member": "Pd", "r²SCAN+rVV10": -1.0}, {"member": "Ag", "r²SCAN+rVV10": -2.0, "HSE06": -2.0, "DD-RSH-CAM": -2.0}, {"member": "Cd", "r²SCAN+rVV10": -1.0, "HSE06": -1.0, "DD-RSH-CAM": -1.0}, {"member": "In", "r²SCAN+rVV10": 0.0, "DD-RSH-CAM": 0.0}, {"member": "Sn", "r²SCAN+rVV10": -1.0, "HSE06": -1.0, "DD-RSH-CAM": -1.0}, {"member": "Ba", "r²SCAN+rVV10": -1.0, "HSE06": -1.0, "DD-RSH-CAM": -1.0}, {"member": "La", "r²SCAN+rVV10": 0.0, "HSE06": 0.0, "DD-RSH-CAM": 0.0}, {"member": "Ce", "r²SCAN+rVV10": 0.0, "HSE06": 0.0, "DD-RSH-CAM": 0.0}, {"member": "Er", "note": "Its 4f electrons are held in the core.", "r²SCAN+rVV10": 0.0, "HSE06": 0.0, "DD-RSH-CAM": 0.0}, {"member": "Hf", "r²SCAN+rVV10": 1.0, "HSE06": 1.0, "DD-RSH-CAM": 1.0}, {"member": "Ta", "r²SCAN+rVV10": 2.0, "HSE06": 2.0, "DD-RSH-CAM": 2.0}, {"member": "W", "r²SCAN+rVV10": 0.0, "HSE06": 0.0, "DD-RSH-CAM": 0.0}, {"member": "Re", "r²SCAN+rVV10": 1.0, "HSE06": 1.0, "DD-RSH-CAM": 1.0}, {"member": "Ir", "r²SCAN+rVV10": 0.0, "HSE06": 0.0, "DD-RSH-CAM": 0.0}, {"member": "Pt", "r²SCAN+rVV10": -1.0, "HSE06": -1.0}, {"member": "Au", "r²SCAN+rVV10": -2.0}, {"member": "Pb", "r²SCAN+rVV10": -1.0, "HSE06": -1.0, "DD-RSH-CAM": -1.0}, {"member": "Bi", "r²SCAN+rVV10": 0.0, "HSE06": 0.0, "DD-RSH-CAM": 0.0}], "agreement": {"all methods": {"on_each_member's_sign": {"agree": 23, "disagree": 0, "too_close_to_tell": 19}, "on_each_pair's_order": {"agree": 566, "disagree": 0, "too_close_to_tell": 293}}, "HSE06 against r²SCAN+rVV10": {"on_each_member's_sign": {"agree": 23, "disagree": 0, "too_close_to_tell": 18}, "on_each_pair's_order": {"agree": 556, "disagree": 0, "too_close_to_tell": 264}, "mean_difference": -0.0488, "mean_absolute_difference_as_percent_of_the_mean_size": 6.5, "mean_absolute_difference_in_changes_between_members_as_percent_of_their_mean_size": 9.2}, "DD-RSH-CAM against r²SCAN+rVV10": {"on_each_member's_sign": {"agree": 22, "disagree": 0, "too_close_to_tell": 18}, "on_each_pair's_order": {"agree": 529, "disagree": 0, "too_close_to_tell": 251}, "mean_difference": -0.05, "mean_absolute_difference_as_percent_of_the_mean_size": 6.7, "mean_absolute_difference_in_changes_between_members_as_percent_of_their_mean_size": 9.3}}}, {"quantity": "the distance from the guest to its nearest atom at that charge, in Å", "methods_and_checks": ["It is VASP's, in the first supercell, after a search in PBEsol, and wasn't checked against measurement. Each functional relaxes from the last one's structure, and stops once it's predicted to gain under 8 meV more (16 in r²SCAN, after its first step), so distances may be a few hundredths of an Å off its own minimum, or still the last one's."], "members": [{"member": "Li", "r²SCAN+rVV10": 2.9}, {"member": "Be", "r²SCAN+rVV10": 2.39}, {"member": "B", "r²SCAN+rVV10": 2.18}, {"member": "C", "r²SCAN+rVV10": 2.09}, {"member": "Na", "r²SCAN+rVV10": 3.07}, {"member": "Mg", "r²SCAN+rVV10": 2.93}, {"member": "Al", "r²SCAN+rVV10": 2.8}, {"member": "Si", "r²SCAN+rVV10": 2.78}, {"member": "P", "r²SCAN+rVV10": 2.63}, {"member": "K", "r²SCAN+rVV10": 3.25}, {"member": "Ca", "r²SCAN+rVV10": 3.12}, {"member": "Sc", "r²SCAN+rVV10": 2.96}, {"member": "Ti", "r²SCAN+rVV10": 2.82}, {"member": "V", "r²SCAN+rVV10": 2.83}, {"member": "Cr", "r²SCAN+rVV10": 2.78}, {"member": "Mn", "r²SCAN+rVV10": 2.88}, {"member": "Fe", "r²SCAN+rVV10": 2.73}, {"member": "Co", "r²SCAN+rVV10": 2.69}, {"member": "Ni", "r²SCAN+rVV10": 2.71}, {"member": "Cu", "r²SCAN+rVV10": 2.51}, {"member": "Zn", "r²SCAN+rVV10": 2.64}, {"member": "Ga", "r²SCAN+rVV10": 2.95}, {"member": "Ge", "r²SCAN+rVV10": 2.88}, {"member": "As", "r²SCAN+rVV10": 2.79}, {"member": "Sr", "r²SCAN+rVV10": 3.22}, {"member": "Y", "r²SCAN+rVV10": 3.07}, {"member": "Zr", "r²SCAN+rVV10": 2.94}, {"member": "Nb", "r²SCAN+rVV10": 2.85}, {"member": "Mo", "r²SCAN+rVV10": 2.84}, {"member": "Ru", "r²SCAN+rVV10": 2.69}, {"member": "Rh", "r²SCAN+rVV10": 2.69}, {"member": "Pd", "r²SCAN+rVV10": 2.7}, {"member": "Ag", "r²SCAN+rVV10": 2.83}, {"member": "Cd", "r²SCAN+rVV10": 2.93}, {"member": "In", "r²SCAN+rVV10": 2.96}, {"member": "Sn", "r²SCAN+rVV10": 3.04}, {"member": "Ba", "r²SCAN+rVV10": 3.32}, {"member": "La", "r²SCAN+rVV10": 3.17}, {"member": "Ce", "r²SCAN+rVV10": 3.14}, {"member": "Er", "note": "Its 4f electrons are held in the core.", "r²SCAN+rVV10": 3.04}, {"member": "Hf", "r²SCAN+rVV10": 2.91}, {"member": "Ta", "r²SCAN+rVV10": 2.81}, {"member": "W", "r²SCAN+rVV10": 2.78}, {"member": "Re", "r²SCAN+rVV10": 2.74}, {"member": "Ir", "r²SCAN+rVV10": 2.69}, {"member": "Pt", "r²SCAN+rVV10": 2.69}, {"member": "Au", "r²SCAN+rVV10": 2.64}, {"member": "Pb", "r²SCAN+rVV10": 3.11}, {"member": "Bi", "r²SCAN+rVV10": 3.05}]}]}